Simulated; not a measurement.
{"formula": "Nd2Zr2O7", "space_group": "Fd-3m", "property": "relaxed structure and ground state", "method": {"name": "vdW-DF2", "program": "VASP 6.6.1", "in_general": "The crystal is relaxed with density functional theory in VASP, a plane-wave PAW code, using vdW-DF2, a nonlocal van der Waals functional, with spin. DFT starts from a learned potential's guess (PET-MAD or PET-OMat) where that lies near the starting structure, and from the starting structure too where the guess goes far. A few collinear magnetic orders are tried wherever a moment survives, and the relaxation keeps the starting symmetry unless such an order lowers it. All this is at 0 K, for perfectly ordered crystals, without zero-point energy, spin–orbit coupling or a Hubbard U. VASP gives the energies, forces and stresses, and our own optimiser moves the atoms and the cell, with the stress corrected for the finite cutoff.", "caveats": ["Holding 4f in the core can leave false steps in formation energy against La and Lu, which keep it in the valence. We haven't measured them in vdW-DF2. A frozen 4f shell overstates the lanthanides' contraction. In our r²SCAN tests against measured cells, insulators' volumes were typically 2% too large with Pr or Nd and 1 to 2% too small with Dy to Tm, against 0.5% too large with Y, La or Lu.", "Our PAW files hold the 4f electrons of Nd in the core, as those of a trivalent ion, so its 4f moments and levels are left out unless a method treats that shell by name."]}, "notes": ["Nd is calculated as trivalent, with its 4f electrons held in the core, so their moment and levels are left out.", "Holding 4f in the core can leave false steps in formation energy against La and Lu, which keep it in the valence. We haven't measured them in vdW-DF2. A frozen 4f shell overstates the lanthanides' contraction. In our r²SCAN tests against measured cells, insulators' volumes were typically 2% too large with Pr or Nd and 1 to 2% too small with Dy to Tm, against 0.5% too large with Y, La or Lu."], "values": {"volume_Å3_per_atom": 14.85, "density_g_per_cm3": 5.93, "formation_energy_eV_per_atom": -3.826, "band_gap_eV": 3.57, "least_direct_gap_eV": 3.61, "magnetic_order_without_4f_moments": "none"}, "structure": {"origin_choice": 2, "cell": {"a": 10.933}, "sites": [["Nd", "16c", 0, 0, 0], ["Zr", "16d", 0.5, 0.5, 0.5], ["O", "8a", 0.125, 0.125, 0.125], ["O", "48f", 0.4168, 0.125, 0.125]], "relaxed_in": "vdW-DF2", "starting_structure": "a measured one from the Crystallography Open Database", "before_relaxation": {"space_group": "Fd-3m", "origin_choice": 2, "cell": {"a": 10.684}, "sites": [["Nd", "16c", 0, 0, 0], ["Zr", "16d", 0.5, 0.5, 0.5], ["O", "8a", 0.125, 0.125, 0.125], ["O", "48f", 0.4154, 0.125, 0.125]]}}, "measured": ["Measured at an unlisted temperature: a = 10.684 Å (Physica Status Solidi, Sectio B: Basic Research 101, 765, 1980; COD 1530978). The relaxed volume is 7.2% larger. In the measured cell, the relaxed fractional coordinates put every atom within 0.02 Å of its measured place."], "notes_on_the_results": {"notes": ["Relaxed Nd₂Zr₂O₇: space group Fd-3m, 22 atoms in the primitive cell, 14.85 Å³ per atom, 5.93 g/cm³", "Neighbours: Nd has 8 O (2 at 2.37 and 6 at 2.66 Å, the nearest two 180° apart). Zr has 6 O at 2.14 Å [ZrO₆ octahedron, angles 82 to 98°]. O1 has 4 Nd at 2.37 Å. O2 has 2 Zr at 2.14 Å (130° apart) and 2 Nd at 2.66 Å. The shortest Nd–Nd distance is 3.87 Å, Nd–Zr 3.87 Å and Zr–Zr 3.87 Å.", "Formation energy: −3.826 eV per atom, from double hcp Nd (space group P6_3/mmc), hcp Zr (space group P6_3/mmc) and O₂ molecules.", "Magnetism: no moments survive from a start with parallel spins. Nd's 4f moment is left out, since its 4f electrons are held in the core.", "Band gap (vdW-DF2): 3.57 eV, indirect, from X to Γ. The least direct gap is 3.61 eV, at Γ."]}, "run_times": {"this_calculation": ["The learned potential PET-OMat, first guess at the structure, which DFT may not use (22 atoms): 9 s on 4 vCPUs (AMD EPYC).", "VASP, vdW-DF2 single point, 2 runs (22 atoms): 82 s (4×4×4 k-mesh) and 1.7 min (16 k-points, spin-polarised, light settings) on 32 vCPUs (AMD EPYC).", "The learned potential PET-OMat, finite-difference Hessian to precondition DFT's relaxation (22 atoms): 11 s on 4 vCPUs (AMD EPYC).", "VASP, vdW-DF2 relaxation (22 atoms, 16 k-points, 4 steps): 2.4 min on 32 vCPUs (AMD EPYC).", "VASP, vdW-DF2 single point with band energies (22 atoms, 3×3×3 k-mesh, bands at 25 k-points): 1.7 min on 32 vCPUs (Intel Xeon).", "Together these used 3.8 vCPU-hours."]}}